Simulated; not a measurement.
{"formula": "Pd3In2", "space_group": "P6_3/mmc", "property": "optical response and colour of a metal", "method": {"name": "r²SCAN", "program": "dft", "known_error": "In our tests on 21 metals, its reflectance near 633 nm missed the measured one by 4 percentage points in the median, but by 19 to 28 in copper, TiN and AuAl₂, and in an earlier test by 38 in VN."}, "notes": ["The spectrum is that of independent particles, without local fields or spin–orbit coupling. The free electrons' damping isn't calculated, but taken as 0.1 eV. The transitions between bands are smeared by 0.1 eV, and their lifetimes, which would smooth peaks and dips, are left out.", "A reflectance is a flat surface's at normal incidence, and the colour is that of its mirror reflection in daylight. They and ε are means over polarisations. The film is free-standing and has that mean ε, and the sunlight is AM1.5G. The sphere is far smaller than the wavelength, and a value for a range is a mean over photon energy.", "The lowest plasmon is taken as the first energy at which ε₁ rises through zero with an ε₂ under 2, or under 5 if that zero is sharp. The strongest peak of energy loss can lie far higher. Over 8 eV ε₁ often grazes zero, so the plasmon can be many eV wide, and another zero could have counted. Its energy hasn't been tested against measurement."], "values": {"unscreened_plasma_energy_of_free_electrons_eV": 3.38, "least_unscreened_plasma_energy_over_polarisations_eV": 3.04, "polarisation_of_plasmon_and_onset": "along c", "lowest_plasmon_eV": 10.49, "interband_onset_eV": null, "reflectance_percent": {"450 nm": 58, "550 nm": 65, "633 nm": 67, "650 nm": 68}, "permittivity_at_633_nm": {"ε1": -12, "ε2": 20}, "interband_ε2": {"0.5 eV": 119, "0.75 eV": 53, "1 eV": 38, "1.25 eV": 41, "1.5 eV": 34, "2 eV": 19, "3 eV": 9.8, "5 eV": 5.0}, "plasmonic_quality_−ε1/ε2_at_633_nm": 0.58, "colour_CIELAB": {"L*": 84, "a*": -1, "b*": 5, "C*": 5}, "sunlight_absorbed_by_an_opaque_piece_percent": 34, "daylight_through_a_10_nm_film_percent": 24, "width_of_hyperbolic_range_eV": 0.0, "absorption_of_a_small_sphere_in_water_um2_per_um3": {"400 to 700 nm": 18, "700 to 1350 nm": 3.8}, "mean_interband_ε2_from_800_to_2500_nm": 49}, "structure": {"cell": {"a": 5.626, "c": 13.597}, "sites": [["Pd", "12k", 0.1655, 0.331, 0.089], ["In", "2b", 0, 0, 0.25], ["In", "2c", "1/3", "2/3", 0.25], ["In", "4f", "1/3", "2/3", 0.5827]], "relaxed_in": "r²SCAN", "starting_structure": "a guess, made by putting other elements into another crystal's structure, and relaxing or resizing it with learned potentials"}, "ground_state": {"method": "r²SCAN", "program": "dft", "energy_above_hull_meV_per_atom": 27, "magnetic_order": "none"}, "notes_on_the_results": {"notes": ["The free electrons' plasma energy is 3.38 eV (3.0 across c and 4.0 along c). The plasmon is given for light polarised along c, where the crystal conducts best. That polarisation's ε₁ first rises through zero at 0.31 eV, but with an ε₂ of 197 that is too damped to count as a plasmon. The lowest zero that is sharp, or has little loss, is the plasmon at 10.49 eV.", "For light polarised along c, the ε₂ of the transitions between bands is already over 1 at 0.3 eV, the lowest energy that is looked at, so no onset is given. A clear window, in which it stays under 1 just above the plasmon, is looked for only where the plasmon lies under 5 eV.", "The absorption of a small sphere of it in water has no strong, clear peak between 0.5 and 5 eV, but rises to 83 μm² per μm³ by 5 eV. The sphere's plasmon needs ε₁ near −3.5 and a small ε₂.", "From 0.95 eV to 1.19 eV, ε₁ is negative for one polarisation and positive for another, and that is the widest of several such stretches. But to count as hyperbolic it has to be larger in size than ε₂ in both, and no such range is 0.05 eV wide. Within that stretch it comes nearest at 1.04 eV, where ε is 7.2 + 39i across c and −22 + 41i along c."]}, "run_times": {"this_property": ["r²SCAN single point with independent-particle optics (20 atoms, 256 k-points, 330 bands, k·p interpolation between the k-points): 7.4 min on 4 vCPUs (Intel Xeon)."]}}